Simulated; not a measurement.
{"formula": "La5Ga4", "space_group": "C2/m", "property": "Bader charges", "method": {"name": "r²SCAN, with Bader's analysis of the density", "program": "our DFT code", "known_error": "In our tests on over 100 crystals, our DFT code's and VASP's mean charges of an element differed by 0.01 e in the median, and by about 0.3 e at most, in perchlorates, where our DFT code's match a calculation with all the electrons."}, "notes": ["Sites are numbered by element in the order of the structure's list, and are given only where an element's atoms differ by 0.05 e or more.", "A Bader charge is not an oxidation state: in a salt it's usually smaller, and in an alloy it also counts how the atoms share the space.", "Our own script averages the atoms' charges, and gives any maximum of the density on a bond between two like atoms of a non-metal or metalloid to those atoms.", "Electrons between the atoms, as in an electride, count as an atom's unless the density has a maximum there."], "structure": {"cell": {"a": 11.287, "b": 4.745, "c": 10.74, "beta": 116.43}, "sites": [["La", "2a", 0, 0, 0], ["La", "4i", 0.1117, 0, 0.4089], ["La", "4i", 0.242, 0, 0.8305], ["Ga", "4i", 0.3923, 0, 0.3802], ["Ga", "4i", 0.459, 0, 0.1765]], "relaxed_in": "r²SCAN", "starting_structure": "a calculated one from the Alexandria database"}, "values": {"mean_charges_e": {"La": 1.09, "Ga": -1.36}, "charges_of_unlike_sites_e": {"La1": 0.91, "La2": 1.15, "La3": 1.11, "Ga1": -1.22, "Ga2": -1.5}, "mean_basin_volumes_Å3": {"La": 27.5, "Ga": 30.0}}, "ground_state": {"method": "r²SCAN", "program": "our DFT code", "energy_above_hull_meV_per_atom": 28, "magnetic_order": "none"}, "run_times": {"this_property": ["Our DFT code, r²SCAN single point with Bader charges (9 atoms, 450 k-points): 20 s on 16 vCPUs (AMD EPYC)."]}}